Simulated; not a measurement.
{"formula": "CdSb", "space_group": "Pbca", "property": "a calculation that gave no result", "of": "the electronic and static permittivities, Born charges and optical vibrations at Γ", "method": {"name": "the dielectric response, starting from the crystal as relaxed in HSEsol", "program": "our DFT code", "in_general": "Perturbation theory gives the electronic permittivity and Born charges, without dispersion corrections. Where it can't take the ground state's functional, the crystal is relaxed in another. Harmonic vibrations give the ions' part. Against measurements, r²SCAN's electronic permittivity was typically 5% off (HSE06's 2%), at worst 31% high or 66% low, and the top frequency 3%. Across 120 crystals, r²SCAN's static permittivity was typically 4% off below 20, and 21% above. Our DFT code gives the electrons' response and force constants. A repeat uses VASP. Our own scripts take slopes where VASP gives only forces or Berry phases, impose symmetry and sum rules, find the modes, and apply Gonze and Lee's formulas."}, "notes": ["Its times may leave out other runs that it had begun."], "structure": {"cell": {"a": 6.415, "b": 8.233, "c": 8.551}, "sites": [["Cd", "8c", 0.0445, 0.1191, 0.1334], ["Sb", "8c", 0.1388, 0.5743, 0.8966]], "relaxed_in": "HSEsol", "starting_structure": "a measured one from the Crystallography Open Database"}, "notes_on_the_results": {"notes": ["It was stopped before it finished."]}, "run_times": {"this_calculation": ["Our DFT code, HSEsol DFPT Γ-point phonons with their ground state (16 atoms, 12 k-points): 30 min on 16 vCPUs (Intel Xeon).", "Our DFT code, r²SCAN DFPT Γ-point phonons with their ground state, 2 runs (16 atoms): 78 s (12 k-points) and 20 min (96 k-points) on 16 vCPUs (AMD EPYC).", "Our DFT code, HSEsol single point (16 atoms, 24 k-points): 4.4 min on 16 vCPUs (AMD EPYC).", "Our DFT code, HSEsol DFPT permittivity and Born charges with their ground state, unfinished (16 atoms, 24 k-points): 5.0 h on 16 vCPUs (AMD EPYC).", "Together these used 95 vCPU-hours."]}}